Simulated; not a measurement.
{"material": "amorphous SiO₂/largely crystalline HfO₂ with an oxide layer of Mg", "family": "dipole layers between amorphous silica and largely crystalline hafnia", "design": {"dopant": "Mg", "codopant": null, "share": 50}, "added_cations_1e14_per_cm2": {"Mg": 7.26}, "method": "Learned potentials made this structure. NEP89 quenched the two films, and PET-MAD relaxed them, and then, with every mass set to 25 u, melted the middle of the stack at 5000 K, held it at 3200 K for 4.5 ps, cooled it to 1400 K in 9 ps and then to 100 K, and relaxed it. r²SCAN at 500 eV (PAW, Γ point, dipole correction) then relaxed it for up to 12 steps, towards 0.12 eV/Å. Atoms tagged 0 stayed where the potentials put them, and those tagged 2 moved as one body. A threshold shift is the vacuum step of a blank, which is the same stack with a layer of HfO₂, less this stack's.", "check_against_measurements": "This method missed its check: for six elements, differences between mean shifts were 0.32 V off, where 0.25 was allowed and predicting no change gives 0.44. That supports a large change's direction, and not its size. The other quantities are unchecked.", "limits": "There is no silicon channel, gate metal or fixed charge, and the layer was put at the interface by hand. The potentials have no explicit long-range electrostatics. PET-MAD's energies favour large dipoles more than r²SCAN's do, so it probably exaggerates differences between layers. The slab's free faces can set its gap.", "note": "This is one small glass. Its step scatters by about 0.8 V from glass to glass, so only the mean of many is a prediction. A state's shares are as the DFT code divides it among the atoms, and another division would give other shares.", "caution": "Some of these results are doubtful; see the notes after them.", "zero_of_the_shifts": "The blank only adds HfO₂ to HfO₂, which should shift nothing, yet its vacuum step lies 0.26 ± 0.05 V from that of the stack with no layer, for an unknown cause. So the zero of these shifts is unsure by about that much, and those from the blank were mostly more negative than the measured ones.", "threshold_shift_of_all_cells_V": {"mean": -0.404, "standard_error": 0.085, "cells": 128, "mean_from_the_stack_with_no_layer": -0.139}, "r2SCAN": {"vacuum_step_hafnia_less_silica_eV": -1.964, "slab_gap_eV": 3.875, "highest_filled_state_shares": {"O": 0.94, "Si": 0.05, "Hf": 0.0, "Mg": 0.01}, "lowest_empty_state_shares": {"O": 0.41, "Si": 0.0, "Hf": 0.59, "Mg": 0.0}, "threshold_shift_V": 0.819, "largest_force_left_eV_per_angstrom": 0.029, "dopants": {"Mg": {"effective_coordination_number": 4.69, "oxygen_bond_angstrom": 2.047, "share_of_its_oxygens_on_Si": 0.53, "share_of_its_oxygens_on_Hf": 0.6}}, "Si_O_Si_bridges": 38, "oxygens_on_one_Si": 20, "O_O_bonds": 0}, "structure_from_the_learned_potentials": {"cell_angstrom": [10.5, 10.5, 28.0], "elements": "O O O O O O O O O Si O O Si Si O Si Si Si O O O O O O O Si O O O O O Si O O O O O O O O O O Si Si Si O Si O O O Si O O O Si Si O O Si Si Si O Si O Si Si O O Si O Si Si O Hf O O Hf Hf Hf O O Hf Hf O O O O Hf O O O O Hf Hf Hf Hf Hf O O O O Hf Hf O O O Hf O Hf O O O Hf Hf O O Hf O O Hf O Hf O O O Hf Hf O O O O O O Hf O O O O O O O O O O O O O Mg Mg O Mg O Mg O Mg O O Mg Mg Mg", "tags": "0110111011010100010100100010011100100001110011011111110100010000010011112111221212211112112211111122211222221222112122222212122111112212221211111111111111111111", "positions_angstrom": [[2.528, 2.356, 7.78], [2.873, 8.108, 11.198], [0.512, 10.301, 12.852], [9.384, 2.866, 5.508], [0.308, 4.368, 12.966], [2.917, 7.516, 15.882], [8.643, 8.35, 17.91], [5.701, 1.542, 8.166], [4.686, 1.985, 10.654], [2.487, 8.522, 9.638], [9.777, 0.232, 5.777], [9.538, 8.041, 10.332], [1.121, 2.605, 8.554], [2.018, 0.04, 13.354], [4.651, 5.591, 5.238], [5.046, 5.304, 8.392], [5.757, 1.38, 6.553], [9.947, 9.39, 9.716], [10.267, 6.33, 7.593], [9.078, 2.347, 12.073], [6.161, 8.542, 7.895], [0.676, 4.146, 8.398], [5.204, 9.258, 12.386], [8.3, 8.687, 6.226], [2.06, 7.514, 8.378], [2.782, 2.344, 6.162], [2.916, 9.231, 13.648], [6.246, 7.569, 5.452], [6.214, 5.723, 7.36], [9.493, 0.314, 10.49], [1.183, 9.582, 9.784], [1.28, 7.526, 15.814], [2.756, 3.814, 5.474], [6.211, 10.37, 6.078], [7.321, 2.092, 10.116], [10.495, 1.789, 7.713], [9.468, 9.701, 8.232], [2.093, 6.323, 6.069], [4.251, 1.66, 5.94], [3.955, 9.083, 9.178], [0.986, 2.363, 10.138], [6.437, 8.559, 10.362], [6.706, 8.83, 6.398], [8.045, 3.649, 6.094], [3.819, 8.434, 12.533], [4.849, 1.557, 13.332], [3.29, 5.213, 6.056], [8.117, 5.187, 12.918], [9.408, 5.12, 9.954], [4.897, 6.63, 9.333], [3.919, 1.864, 12.092], [5.556, 3.996, 9.228], [7.313, 0.182, 11.896], [6.667, 6.467, 14.971], [1.117, 7.121, 7.107], [8.263, 1.258, 11.168], [1.428, 1.684, 5.513], [7.371, 4.934, 5.266], [9.78, 4.975, 8.359], [0.747, 5.845, 13.597], [6.162, 5.963, 5.755], [6.855, 2.518, 6.118], [9.676, 9.382, 6.661], [8.59, 4.231, 7.534], [10.389, 1.69, 6.081], [5.353, 8.21, 9.223], [3.717, 4.89, 7.587], [0.492, 8.458, 6.416], [6.756, 9.138, 11.864], [0.07, 7.016, 12.775], [5.808, 2.41, 9.55], [6.981, 5.124, 14.045], [3.504, 9.06, 22.762], [3.68, 4.056, 17.467], [0.38, 2.584, 18.172], [7.553, 3.985, 15.123], [1.755, 2.659, 22.332], [1.756, 7.908, 22.33], [10.305, 4.273, 17.126], [7.007, 6.619, 22.698], [8.487, 3.383, 17.821], [3.504, 5.244, 21.231], [5.256, 7.908, 22.33], [0.115, 3.416, 15.333], [8.6, 8.914, 15.375], [3.444, 3.447, 15.489], [4.671, 0.434, 16.721], [0.009, 10.495, 21.231], [3.334, 7.828, 18.653], [0.464, 6.23, 15.203], [0.003, 3.81, 22.755], [5.254, 9.375, 20.942], [1.716, 1.09, 18.597], [5.17, 1.289, 18.514], [7.426, 7.751, 16.376], [10.013, 9.46, 16.893], [4.222, 5.817, 14.676], [4.992, 5.432, 16.683], [0.006, 6.62, 22.698], [3.507, 1.37, 22.704], [1.756, 4.124, 20.94], [1.904, 3.266, 14.176], [3.671, 9.148, 17.243], [8.758, 9.379, 20.938], [1.758, 1.397, 20.75], [8.759, 6.65, 20.744], [8.755, 2.657, 22.325], [0.006, 9.062, 22.756], [8.894, 1.526, 18.551], [7.003, 3.808, 22.751], [5.252, 1.396, 20.744], [7.007, 1.369, 22.695], [6.984, 4.558, 17.105], [1.842, 6.439, 18.68], [5.255, 6.647, 20.746], [9.14, 0.692, 16.829], [5.254, 2.658, 22.325], [8.755, 4.127, 20.937], [8.761, 1.399, 20.742], [0.005, 5.244, 21.23], [1.758, 6.646, 20.747], [7.006, 10.492, 21.229], [10.417, 0.116, 19.088], [3.506, 3.811, 22.758], [4.265, 7.086, 13.248], [7.004, 5.244, 21.23], [3.506, 10.493, 21.236], [10.485, 5.503, 19.047], [0.778, 7.617, 17.387], [2.334, 5.376, 13.92], [3.569, 5.314, 19.099], [3.605, 10.479, 19.075], [1.758, 9.372, 20.938], [8.757, 7.91, 22.326], [7.037, 0.66, 18.97], [3.505, 6.619, 22.702], [0.006, 1.369, 22.702], [5.253, 4.125, 20.936], [5.611, 8.238, 17.204], [7.006, 9.06, 22.755], [2.224, 1.206, 14.487], [8.617, 5.859, 16.885], [1.788, 10.182, 17.18], [6.883, 5.669, 18.872], [1.808, 4.927, 17.252], [0.597, 8.84, 15.182], [3.279, 2.4, 18.459], [9.098, 3.525, 13.797], [5.124, 6.773, 18.718], [5.458, 4.679, 13.687], [0.929, 0.681, 11.065], [2.862, 3.073, 12.451], [8.783, 6.59, 18.793], [7.891, 8.235, 12.559], [8.903, 6.665, 11.535], [2.748, 0.629, 11.934], [5.631, 3.075, 17.682], [10.237, 3.7, 11.057], [9.708, 8.767, 13.561], [4.236, 1.498, 15.101]]}, "structure_after_r2SCAN": {"cell_angstrom": [10.5, 10.5, 28.0], "elements": "O O O O O O O O O Si O O Si Si O Si Si Si O O O O O O O Si O O O O O Si O O O O O O O O O O Si Si Si O Si O O O Si O O O Si Si O O Si Si Si O Si O Si Si O O Si O Si Si O Hf O O Hf Hf Hf O O Hf Hf O O O O Hf O O O O Hf Hf Hf Hf Hf O O O O Hf Hf O O O Hf O Hf O O O Hf Hf O O Hf O O Hf O Hf O O O Hf Hf O O O O O O Hf O O O O O O O O O O O O O Mg Mg O Mg O Mg O Mg O O Mg Mg Mg", "tags": "0110111011010100010100100010011100100001110011011111110100010000010011112111221212211112112211111122211222221222112122222212122111112212221211111111111111111111", "positions_angstrom": [[2.528, 2.356, 7.78], [2.856, 8.025, 11.161], [0.456, 10.109, 12.743], [9.384, 2.866, 5.508], [0.198, 4.154, 12.815], [2.743, 7.175, 15.681], [8.477, 7.97, 17.696], [5.701, 1.542, 8.166], [4.572, 1.924, 10.546], [2.466, 8.505, 9.63], [9.777, 0.232, 5.777], [9.482, 7.95, 10.274], [1.121, 2.605, 8.554], [1.958, -0.157, 13.245], [4.651, 5.591, 5.238], [5.046, 5.304, 8.392], [5.757, 1.38, 6.553], [9.914, 9.307, 9.699], [10.267, 6.33, 7.593], [9.044, 2.182, 12.025], [6.161, 8.542, 7.895], [0.676, 4.146, 8.398], [5.188, 9.092, 12.451], [8.3, 8.687, 6.226], [2.06, 7.514, 8.378], [2.782, 2.344, 6.162], [2.88, 9.077, 13.627], [6.246, 7.569, 5.452], [6.214, 5.723, 7.36], [9.42, 0.209, 10.474], [1.136, 9.522, 9.781], [1.114, 7.204, 15.606], [2.756, 3.814, 5.474], [6.211, 10.37, 6.078], [7.234, 2.01, 10.164], [10.495, 1.789, 7.713], [9.468, 9.701, 8.232], [2.093, 6.323, 6.069], [4.251, 1.66, 5.94], [3.92, 9.104, 9.17], [0.936, 2.306, 10.117], [6.373, 8.555, 10.337], [6.706, 8.83, 6.398], [8.045, 3.649, 6.094], [3.789, 8.283, 12.507], [4.79, 1.402, 13.18], [3.29, 5.213, 6.056], [8.018, 4.976, 12.728], [9.353, 5.069, 9.932], [4.856, 6.637, 9.309], [3.827, 1.702, 11.971], [5.556, 3.997, 9.245], [7.277, 0.049, 11.934], [6.481, 6.129, 14.767], [1.117, 7.121, 7.107], [8.185, 1.119, 11.152], [1.428, 1.684, 5.513], [7.371, 4.934, 5.266], [9.78, 4.975, 8.359], [0.666, 5.625, 13.378], [6.162, 5.963, 5.755], [6.855, 2.518, 6.118], [9.676, 9.382, 6.661], [8.59, 4.231, 7.534], [10.389, 1.69, 6.081], [5.307, 8.214, 9.191], [3.717, 4.89, 7.587], [0.492, 8.458, 6.416], [6.711, 9.012, 11.858], [0.022, 6.816, 12.572], [5.758, 2.395, 9.542], [6.827, 4.837, 13.783], [3.318, 8.634, 22.484], [3.52, 3.702, 17.227], [0.177, 2.2, 17.955], [7.351, 3.669, 14.857], [1.569, 2.233, 22.054], [1.569, 7.482, 22.052], [10.115, 3.902, 16.933], [6.82, 6.193, 22.42], [8.283, 2.998, 17.569], [3.318, 4.818, 20.953], [5.069, 7.481, 22.052], [-0.063, 3.089, 15.135], [8.455, 8.572, 15.173], [3.343, 3.247, 15.236], [4.524, 0.069, 16.466], [-0.178, 10.069, 20.953], [3.173, 7.446, 18.393], [0.317, 5.917, 14.979], [-0.184, 3.384, 22.477], [5.068, 8.949, 20.664], [1.537, 0.716, 18.331], [4.994, 0.917, 18.24], [7.277, 7.42, 16.148], [9.845, 9.111, 16.695], [4.126, 5.511, 14.472], [4.841, 5.118, 16.508], [-0.18, 6.194, 22.42], [3.32, 0.944, 22.426], [1.569, 3.698, 20.662], [1.746, 3.048, 14.005], [3.514, 8.788, 16.989], [8.571, 8.952, 20.66], [1.571, 0.971, 20.472], [8.572, 6.223, 20.466], [8.569, 2.231, 22.047], [-0.18, 8.636, 22.478], [8.704, 1.151, 18.288], [6.816, 3.382, 22.473], [5.066, 0.97, 20.466], [6.82, 0.942, 22.417], [6.808, 4.19, 16.844], [1.68, 6.068, 18.415], [5.069, 6.22, 20.468], [8.956, 0.336, 16.573], [5.067, 2.232, 22.047], [8.568, 3.701, 20.659], [8.574, 0.973, 20.464], [-0.182, 4.817, 20.952], [1.571, 6.22, 20.469], [6.819, 10.066, 20.951], [10.235, -0.298, 18.806], [3.319, 3.385, 22.48], [4.177, 6.895, 13.158], [6.818, 4.818, 20.952], [3.319, 10.067, 20.958], [10.307, 5.112, 18.786], [0.6, 7.272, 17.175], [2.239, 5.159, 13.692], [3.39, 4.929, 18.85], [3.432, 10.092, 18.805], [1.572, 8.946, 20.66], [8.57, 7.484, 22.048], [6.851, 0.272, 18.7], [3.319, 6.193, 22.424], [-0.181, 0.943, 22.424], [5.066, 3.699, 20.658], [5.448, 7.896, 16.956], [6.819, 8.634, 22.477], [2.125, 1.024, 14.362], [8.455, 5.476, 16.639], [1.624, 9.828, 16.921], [6.718, 5.261, 18.632], [1.635, 4.554, 17.006], [0.446, 8.521, 14.978], [3.092, 2.023, 18.175], [8.982, 3.303, 13.669], [4.953, 6.382, 18.431], [5.315, 4.425, 13.364], [0.851, 0.625, 11.019], [2.701, 2.847, 12.31], [8.596, 6.194, 18.534], [7.833, 8.044, 12.468], [8.821, 6.503, 11.385], [2.702, 0.418, 11.829], [5.443, 2.692, 17.377], [10.105, 3.573, 10.972], [9.639, 8.551, 13.366], [4.152, 1.26, 14.924]]}, "notes_on_the_results": {"known_limit": "The melt's height was fixed by an assumed volume for each oxide, mostly near its crystal's, so the added thickness largely repeats that input, and says little about which volumes suit a glass. Also, the blank's own HfO₂ opens about two Si–O–Si bridges a cell, and leaves about four more oxygens on one Si, so a gain in bridges against the blank needn't mean that a layer makes any. "}, "run_times": ["melt and quench of 2 cells with the learned potential PET-MAD, 64 runs (160 atoms): 1,959 to 4,689 s each on 4 vCPUs (AMD EPYC, Intel Xeon).", "r²SCAN relaxation, 128 runs (160 atoms): 95 to 532 s each on 16 vCPUs (AMD EPYC, Intel Xeon).", "HSE06 single point, 4 runs (160 atoms): 400 to 609 s each on 16 vCPUs (AMD EPYC, Intel Xeon)."]}